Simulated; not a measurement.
{"formula": "WH", "space_group": "P6_3/mmc", "property": "optical response and colour of a metal", "method": {"name": "r²SCAN", "program": "dft", "known_error": "In our tests on 21 metals, its reflectance near 633 nm missed the measured one by 4 percentage points in the median, but by 19 to 28 in copper, TiN and AuAl₂, and in an earlier test by 38 in VN."}, "notes": ["The spectrum is that of independent particles, without local fields or spin–orbit coupling. The free electrons' damping isn't calculated, but taken as 0.1 eV. The transitions between bands are smeared by 0.1 eV, and their lifetimes, which would smooth peaks and dips, are left out.", "A reflectance is a flat surface's at normal incidence, and the colour is that of its mirror reflection in daylight. They and ε are means over polarisations. The film is free-standing and has that mean ε, and the sunlight is AM1.5G. The sphere is far smaller than the wavelength, and a value for a range is a mean over photon energy. The dip is the lowest clear local minimum from 390 to 750 nm, and its place is only rough.", "The lowest plasmon is taken as the first energy at which ε₁ rises through zero with an ε₂ under 2, or under 5 if that zero is sharp."], "structure": {"cell": {"a": 2.927, "c": 4.734}, "sites": [["W", "2c", "1/3", "2/3", 0.25], ["H", "2a", 0, 0, 0]], "relaxed_in": "r²SCAN", "starting_structure": "a calculated one from the Open Quantum Materials Database"}, "values": {"unscreened_plasma_energy_of_free_electrons_eV": 5.11, "least_unscreened_plasma_energy_over_polarisations_eV": 3.64, "polarisation_of_plasmon_and_onset": "along c", "lowest_plasmon_eV": null, "interband_onset_eV": null, "reflectance_percent": {"450 nm": 49, "550 nm": 47, "633 nm": 47, "650 nm": 47}, "permittivity_at_633_nm": {"ε1": 12, "ε2": 15}, "dip_in_reflectance": {"wavelength_nm": 610, "reflectance_percent": 47}, "interband_ε2": {"0.5 eV": 36, "0.75 eV": 33, "1 eV": 23, "1.25 eV": 18, "1.5 eV": 16, "2 eV": 15, "3 eV": 19, "5 eV": 16}, "colour_CIELAB": {"L*": 75, "a*": -1, "b*": -2, "C*": 2}, "sunlight_absorbed_by_an_opaque_piece_percent": 46, "daylight_through_a_10_nm_film_percent": 23, "width_of_hyperbolic_range_eV": 0.0, "absorption_of_a_small_sphere_in_water_um2_per_um3": {"400 to 700 nm": 9.9, "700 to 1350 nm": 5.3}, "mean_interband_ε2_from_800_to_2500_nm": 24}, "ground_state": {"method": "r²SCAN", "program": "dft", "energy_above_hull_meV_per_atom": 191, "magnetic_order": "none"}, "notes_on_the_results": {"notes": ["The free electrons' plasma energy is 5.11 eV (3.6 across c and 7.2 along c). The plasmon is given for light polarised along c, where the crystal conducts best. That polarisation's ε₁ first rises through zero at 1.98 eV, but with an ε₂ of 12 that is too damped to count as a plasmon. That polarisation has no plasmon up to 24 eV.", "Up to 8 eV, the mean ε₂ of the transitions between bands has a local peak of 23 at 3.6 eV. For light polarised along c, the ε₂ of the transitions between bands is already over 1 at 0.3 eV, the lowest energy that is looked at, so no onset is given.", "At 633 nm, by axis, ε is 18 + 17i across c and −0.33 + 12i along c.", "The absorption of a small sphere of it in water has no strong, clear peak between 0.5 and 5 eV, but rises to 28 μm² per μm³ by 5 eV. The sphere's plasmon needs ε₁ near −3.5 and a small ε₂.", "From 0.60 eV to 1.98 eV, ε₁ is negative for one polarisation and positive for another, and that is the widest of several such stretches. But to count as hyperbolic it has to be larger in size than ε₂ in both, and no such range is 0.05 eV wide. Within that stretch it comes nearest at 1.48 eV, where ε is 13 + 18i across c and −11 + 15i along c."]}, "run_times": {"this_property": ["r²SCAN single point with independent-particle optics (4 atoms, 2,025 k-points, 40 bands, k·p interpolation between the k-points): 30 s on 4 vCPUs (AMD EPYC)."]}}